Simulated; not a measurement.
{"formula": "Sc2HfVO6", "space_group": "R3", "property": "orbital make-up of the electronic states", "method": {"name": "r²SCAN+U (U = 1 eV on V), with Löwdin's projections of the states", "program": "our DFT code", "known_error": "In our tests on eleven compounds of Cr to Ni, VASP's U, which acts on other orbitals than our DFT code's, gave the d states 1 to 9 points more of the valence edge, in one made the lowest empty state another band's, and moved the d states' centre up by up to 0.4 eV and the anion's p down by up to 0.6 in the five where those were compared, while another choice of orbitals often changes a share by 10 to 60% of itself."}, "notes": ["Our DFT code projects the states on free atoms' orbitals, made orthogonal by Löwdin's method, and our own script averages over energy, so counts and shares are approximate.", "A shell's centre is the mean energy of the middle 80% of its filled states, over all its element's atoms, and its marks are the means around their 10% and 90% points. Its count includes its share of the bonds, so a formally empty shell has one too.", "What a shell has below the lowest energy that is counted, as in the 2s bands of N, O and F, is left out, so its count can be short.", "Energies are from the valence-band top, and states are counted down to −12 eV. A shell may have gaps between its marks, so its centre is a mean and needn't be a level. Weight in a distant band can pull a mark far out, and the centre too.", "The U lowers the filled states of the shell that it acts on and raises the empty ones, so these figures depend on its size.", "The shares of the highest filled and the lowest empty state are means over any states that are degenerate with them. Those within 0.3 eV can differ, since a flatter band nearby can outweigh that state.", "The rest of the states lies in shells that aren't named, such as most elements' outer s, or in no orbital, as between the atoms. Most metals' empty p shells aren't projected on, so their neighbours' counts and shares take in part of that weight.", "The d shell of Sc is wide enough to take in part of the neighbours' states, so its weight in the filled states can be too high.", "These states are calculated without spin–orbit coupling, which would split Hf 5d.", "The remaining notes are on the crystal's structure and ground state.", "In our tests on oxides, the gap in r²SCAN with a U missed measured ones by 0.5 eV on average, and was about as often too wide as too narrow.", "r²SCAN+U can choose the wrong magnetic order, or give one to a crystal that really has none."], "structure": {"cell": {"a": 5.333, "c": 14.326}, "sites": [["Sc", "3a", 0, 0, 0], ["Sc", "3a", 0, 0, 0.4956], ["Hf", "3a", 0, 0, 0.2076], ["V", "3a", 0, 0, 0.7025], ["O", "9b", 0.0061, 0.7091, 0.1052], ["O", "9b", 0.0312, 0.3581, 0.2695]], "relaxed_in": "r²SCAN+U (U = 1 eV on V)", "starting_structure": "a calculated one from the Alexandria database"}, "values": {"filled_shells": {"Sc 3d": {"electrons_per_atom": 1.2, "centre_eV": -5.23, "lower_mark_eV": -6.6, "upper_mark_eV": -3.2}, "Hf 5d": {"electrons_per_atom": 1.7, "centre_eV": -5.84, "lower_mark_eV": -6.7, "upper_mark_eV": -4.3}, "V 3d": {"electrons_per_atom": 3.4, "centre_eV": -1.03, "lower_mark_eV": -5.5, "upper_mark_eV": -0.1}, "O 2p": {"electrons_per_atom": 5.0, "centre_eV": -4.82, "lower_mark_eV": -6.4, "upper_mark_eV": -3.5}}, "shares_within_0.3_eV_of_the_valence_band_top_percent": {"V 3d": 84, "O 2p": 9, "Sc 3d": 4, "Hf 5d": 2, "the rest": 1}, "shares_within_0.3_eV_of_the_conduction_band_bottom_percent": {"Sc 3d": 62, "Hf 5d": 20, "V 3d": 8, "O 2p": 7, "the rest": 3}, "shares_of_the_highest_filled_state_percent": {"V 3d": 85, "O 2p": 12, "Sc 3d": 2, "the rest": 1}, "shares_of_the_lowest_empty_state_percent": {"Sc 3d": 63, "Hf 5d": 20, "V 3d": 8, "O 2p": 6, "the rest": 3}}, "ground_state": {"method": "r²SCAN+U", "program": "our DFT code", "energy_above_hull_meV_per_atom": 47, "magnetic_order": "antiferromagnetic"}, "run_times": {"this_property": ["Our DFT code, r²SCAN+U single point with density of states (20 atoms, 100 k-points, 770-point k-mesh for the density of states, spin-polarised): 11 min on 16 vCPUs (AMD EPYC)."]}}